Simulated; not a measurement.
{"formula": "Sr3Ca2Bi3", "space_group": "P6_3/mcm", "property": "plasma frequency and Fermi velocity", "method": {"name": "r²SCAN+rVV10", "program": "The DFT code and BoltzTraP2 26.3.1", "known_error": "In our tests on 28 metals, its plasma frequencies missed the measured ones by 13% in the median and were mostly too high, most of all in the magnets Fe and FeSn, at 1.7 and 2.6 times the measured."}, "notes": ["BoltzTraP2 interpolated the bands from 3822 irreducible k-points. The sums over the Fermi surface are at 300 K, without spin–orbit coupling. The plasma frequency is Drude's, unscreened. All electrons are taken to have one mean free path λ, which isn't calculated. Correlations that make electrons heavier are left out.", "These are the figures of the magnetic order that is given, and can change much with that order."], "caution": "Some of these results are doubtful; see the notes after them.", "values": {"plasma_frequency_eV": 0.39, "rms_fermi_velocity_1e5_m_per_s": 3.11, "resistivity_times_mean_free_path_1e-16_ohm_m2": null, "lowest_plasma_frequency_eV": 0.28, "highest_plasma_frequency_eV": 0.54, "resistivity_times_mean_free_path_along_best_axis_1e-16_ohm_m2": 661, "resistivity_times_mean_free_path_along_worst_axis_1e-16_ohm_m2": null, "spin_polarisation_of_current_percent": -44}, "structure": {"cell": {"a": 9.513, "c": 7.194}, "sites": [["Sr", "6g", 0.252, 0, 0.25], ["Ca", "4d", "1/3", "2/3", 0], ["Bi", "6g", 0.6069, 0, 0.25]], "relaxed_in": "r²SCAN+rVV10", "starting_structure": "a calculated one, made by putting other elements into a structure from the Materials Project or the Crystallography Open Database and relaxing it with the learned potential PET-OMat"}, "ground_state": {"method": "r²SCAN+rVV10", "program": "dft", "energy_above_hull_meV_per_atom": 14, "magnetic_order": "ferromagnetic", "kind_of_order_is_decided_in_this_method": false}, "notes_on_the_results": {"notes": ["The plasma frequency is 0.28 eV in the ab plane and 0.54 along c, with a root mean square of 0.39.", "The resistivity times λ is 1800 × 10⁻¹⁶ Ω m² in the ab plane and 661 along c, with a harmonic mean of 1100. A product of over 999 isn't given as a value, since it is only rough, and the k-mesh's noise can make it far too low.", "The mean plasma frequency is 0.21 eV for the majority spin and 0.33 eV for the minority spin, which add in squares. In these sums the two spins have 0.01 and 0.01 states per eV and atom, with root-mean-square velocities of 2.12 and 4.21 × 10⁵ m/s. With one relaxation time, the current's spin polarisation is 44%, in favour of the minority spin.", "In this method it has few carriers, whose number rests on a slight overlap of the bands, so these figures are only rough.", "The remaining notes are on the crystal's structure and ground state.", "The magnetic order is undecided, since a rougher run with opposed spins, which are slight within the atomic spheres, ended near or below parallel spins and wasn't followed up. DFT often gives a metal weak moments that the real one lacks, so this one's may not be real.", "The ground state's bands, in r²SCAN+rVV10, touch or overlap only slightly, and that functional can close a real gap."]}, "run_times": {"this_property": ["r²SCAN+rVV10 single point with band energies, 18 runs (16 atoms, 189 k-points, spin-polarised): from 24 s (bands at 40 k-points) to 2.5 min (bands at 764 k-points) on 16 vCPUs (AMD EPYC), summing to 30 min.", "BoltzTraP2, band interpolation and Boltzmann transport, 6 runs (16 atoms, 8 bands): from 2 s (20 irreducible k-points) to 25 s (1,425 irreducible k-points) on 4 vCPUs (AMD EPYC), summing to 41 s.", "BoltzTraP2, band interpolation and Boltzmann transport (16 atoms, 8 bands, 3,822 irreducible k-points): 97 s on 32 vCPUs (AMD EPYC).", "Together these used 8.8 vCPU-hours."]}}